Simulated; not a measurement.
{"material": "amorphous Cu₆₄La₂₃Al₁₃", "nominal_atomic_percent": {"Al": 13.0, "Cu": 64.0, "La": 23.0}, "how_its_cells_were_made": "The learned potential PET-MAD-S 1.6 cooled 6 melts of about 100 atoms (starting temperature 1600 to 2000 K) at 18 to 22 K/ps, with its pressure corrected to DFT's, to 45% of their starting temperature, and then to 300 K in a few ps. VASP, in r²SCAN at one k-point, without spin, then relaxed each glass's atoms and volume at 0 K. So fast a quench leaves more disorder than a real glass has, and the composition may really crystallise or unmix.", "cell": "Number 4 of 6. One cell's values scatter about the glass's.", "atoms_in_the_cell": {"Al": 13, "Cu": 64, "La": 23}, "structure": {"method": "A learned potential's quench, relaxed in r²SCAN by VASP.", "cubic_cell_side_angstrom": 12.176, "positions_angstrom": {"Al": [[0.16, 0.19, 12.17], [11.38, 2.53, 5.85], [3.84, 9.12, 0.28], [6.96, 9.35, 6.44], [10.96, 4.67, 11.92], [7.68, 10.21, 1.97], [2.92, 10.4, 8.05], [6.41, 3.9, 8.78], [9.95, 8.97, 10.09], [2.81, 3.72, 1.17], [5.02, 10.15, 2.37], [2.15, 4.72, 7.83], [1.45, 5.32, 11.64]], "Cu": [[0.37, 4.45, 1.69], [11.18, 11.41, 10.2], [2.65, 9.81, 2.44], [0.9, 2.8, 11.84], [5.97, 10.52, 0.08], [9.27, 8.69, 7.37], [10.77, 0.11, 2.16], [5.65, 8.5, 10.73], [7.44, 2.0, 10.03], [6.72, 2.29, 3.23], [5.64, 0.56, 10.92], [4.66, 5.59, 8.25], [11.02, 2.29, 0.86], [3.28, 11.97, 3.43], [8.16, 11.55, 6.96], [3.52, 0.17, 6.61], [1.6, 3.2, 5.92], [3.19, 1.75, 4.88], [7.93, 5.08, 10.94], [5.45, 6.75, 3.98], [3.5, 2.41, 7.43], [10.98, 1.8, 10.71], [0.47, 10.34, 8.23], [8.39, 0.48, 2.88], [3.81, 5.8, 0.08], [8.55, 5.36, 1.14], [10.32, 10.67, 8.04], [0.22, 9.34, 10.55], [2.44, 4.1, 3.6], [10.99, 7.86, 3.51], [0.79, 11.22, 2.38], [6.81, 4.76, 3.08], [5.42, 11.19, 7.45], [5.01, 8.83, 8.17], [1.79, 11.17, 10.17], [4.26, 10.45, 10.25], [9.46, 0.64, 9.01], [9.36, 7.09, 11.87], [11.32, 8.5, 5.9], [9.85, 4.44, 5.89], [8.92, 7.93, 2.08], [4.25, 2.28, 2.75], [1.62, 10.11, 0.18], [11.93, 7.08, 11.5], [1.52, 8.77, 6.54], [10.88, 6.3, 1.68], [3.11, 6.91, 6.98], [7.53, 5.01, 6.81], [6.13, 0.33, 1.65], [3.71, 0.37, 9.15], [0.81, 9.09, 4.04], [5.54, 5.68, 10.57], [10.36, 0.53, 6.79], [6.66, 9.03, 3.92], [9.04, 3.14, 11.81], [8.1, 9.17, 11.85], [4.44, 5.06, 2.5], [10.22, 6.1, 9.91], [11.95, 4.45, 7.31], [5.69, 7.02, 6.45], [5.7, 1.48, 8.36], [0.31, 4.38, 9.76], [10.0, 6.32, 7.31], [10.27, 0.98, 4.35]], "La": [[0.84, 1.85, 3.0], [7.43, 7.07, 8.89], [0.1, 7.32, 8.46], [2.03, 6.99, 2.07], [5.92, 12.1, 4.65], [0.88, 11.59, 5.48], [0.8, 1.47, 8.59], [4.71, 4.29, 5.48], [9.62, 3.56, 8.78], [9.63, 3.55, 2.97], [0.5, 5.93, 4.96], [6.25, 7.22, 1.15], [11.06, 9.43, 1.04], [2.93, 7.57, 9.9], [8.46, 6.85, 4.78], [3.36, 0.29, 0.4], [9.57, 10.38, 4.62], [8.81, 0.19, 12.07], [7.83, 2.17, 6.16], [3.6, 3.33, 10.21], [7.3, 10.79, 9.49], [3.93, 9.11, 5.2], [6.16, 3.3, 0.46]]}}, "density": {"method": "The volume that VASP's r²SCAN gave after the learned potential's quench.", "known_error": "Against 31 measured amorphous metals it was 3% high on average, and its root-mean-square error in a change was 9%.", "g_per_cm3": 7.0}, "resistivity": {"method": "Calculated by the Kubo–Greenwood formula, in r²SCAN without spin, by our plane-wave PAW DFT code, at 500 eV on a shifted 3×3×3 mesh. The formula's delta function is broadened to a half-width of 0.1 eV at 1/e of its height. The conductivity is averaged over the axes. The structure is VASP's relaxed one, with no thermal motion, so the temperature enters only by the Fermi function. Spin–orbit coupling, localisation beyond the cell, and a real sample's impurities, voids and surfaces are left out.", "known_error": "It narrowly missed our bar on 93 measured amorphous metals with under 40% of Mn, Fe and Co. It was about 10% low on average, and the root-mean-square error of the logarithm was 26% (32% among films), against 53% for one constant. By a split made afterwards, the 71 that are based on transition metals give 21% against 28%, with 83% of clearly different pairs in the right order, where our bar is 85%. All ten that measure over 300 µΩ cm came out at 0.4 to 0.7 of that. Only one of the 93 held nitrogen, and none was a boride or phosphide of an early transition metal.", "at_300_k_microohm_cm": 130.0, "at_other_broadenings_microohm_cm": {"0.05 eV": 136.0, "0.2 eV": 133.0, "0.4 eV": 143.0}, "notes_on_the_results": {"cautions": ["Among the checked alloys that were calculated at 100 to 200 µΩ cm, one constant did as well as this method (22%), so a small difference from another such alloy may not be real."]}}, "density_of_states": {"method": "Our sums over the same levels, in r²SCAN without spin, by our plane-wave PAW DFT code, each broadened by exp(−x²/s²) with s = 0.15 eV, and counting both spins.", "known_error": "It wasn't checked against measurements. A measured Sommerfeld coefficient is larger than the bare one, by the electrons' coupling to vibrations and spins.", "at_the_fermi_level_per_ev_and_atom": 0.55}, "run_times": ["r²SCAN ground state and Kubo–Greenwood sums in our DFT code (100 atoms): 427 s on 16 vCPUs (AMD EPYC)."]}